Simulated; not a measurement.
{"formula": "Cs2RbK2ReO6", "space_group": "C2/m", "property": "electric field gradients and quadrupole couplings", "method": {"name": "r²SCAN", "program": "dft", "known_error": "In our tests on 74 crystals, 83 quadrupole couplings of various elements lay typically 10% from the measured ones, and within 25% four times in five, though small ones can be far off."}, "notes": ["The gradients are for atoms at rest. Vzz is the tensor's principal value of largest size. A coupling is the size of eQVzz/h, for the isotope's tabulated quadrupole moment Q (Stone, IAEA, INDC(NDS)-0833, 2021). A site's number counts its element's sites in the structure's order. The gradients are calculated with harder PAW data than usual, which can change the gradients at elements other than Re by about a tenth.", "Spin–orbit coupling is left out, which can move the gradients at and beside Re. In our tests it moved some heavy elements' by next to nothing, and Bi's in Bi₂Se₃ by over half.", "The remaining notes are on the crystal's structure and ground state.", "The gap in r²SCAN is typically 20 to 30% too narrow, by our tests."], "values": {"sites": {"Cs": {"Vzz_1e21_V_per_m2": -17.4, "asymmetry": 0.48, "isotope": "133Cs", "quadrupole_coupling_size_MHz": 1.44, "highest_NQR_line_MHz": 0.302}, "Rb": {"Vzz_1e21_V_per_m2": -16.7, "asymmetry": 0.41, "isotope": "87Rb", "quadrupole_coupling_size_MHz": 54.0, "highest_NQR_line_MHz": 27.7}, "K": {"Vzz_1e21_V_per_m2": 4.1, "asymmetry": 0.01, "isotope": "39K", "quadrupole_coupling_size_MHz": 5.98, "highest_NQR_line_MHz": 2.99}, "Re": {"Vzz_1e21_V_per_m2": 2.76, "asymmetry": 0.01, "Vzz_axis": "at 79° to its shortest bond (to O)", "isotope": "187Re", "quadrupole_coupling_size_MHz": 130, "highest_NQR_line_MHz": 38.9}, "O1": {"Vzz_1e21_V_per_m2": 2.74, "asymmetry": 0.01, "isotope": "17O", "quadrupole_coupling_size_MHz": 1.7, "highest_NQR_line_MHz": 0.509}, "O2": {"Vzz_1e21_V_per_m2": 2.23, "asymmetry": 0.14, "isotope": "17O", "quadrupole_coupling_size_MHz": 1.38, "highest_NQR_line_MHz": 0.413}}}, "structure": {"cell": {"a": 6.441, "b": 11.252, "c": 6.664, "beta": 110.33}, "sites": [["Cs", "4g", 0, 0.3274, 0], ["Rb", "2a", 0, 0, 0], ["K", "4h", 0, 0.1663, 0.5], ["Re", "2d", 0, 0.5, 0.5], ["O", "4i", 0.3215, 0, 0.6756], ["O", "8j", 0.1838, 0.3808, 0.6748]], "relaxed_in": "r²SCAN", "starting_structure": "a calculated one from the Open Quantum Materials Database"}, "ground_state": {"method": "r²SCAN", "program": "dft", "energy_above_hull_meV_per_atom": 8, "magnetic_order": "none"}, "notes_on_the_results": {"notes": ["By Löwdin's projections, Re's d orbitals hold 4.52 electrons, and dxy + dx²−y² − (dxz + dyz)/2 − dz² is 0.00, with z along the axis of Vzz. These counts move charge from anions to cations, so they compare only between sites with like neighbours, and to about 0.03 electron. A positive imbalance makes Vzz more positive, but uneven p orbitals, which aren't counted, often outweigh it."]}, "run_times": {"this_property": ["r²SCAN single point with electric field gradients (12 atoms, 180 k-points, 800 eV cutoff): 1.9 min on 4 vCPUs (Intel Xeon).", "r²SCAN single point (12 atoms, 180 k-points): 45 s on 4 vCPUs (Intel Xeon).", "Together these used 11 vCPU-minutes."]}}